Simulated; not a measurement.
{"formula": "EuRhGeH", "space_group": "P4/nmm", "property": "band gap", "method": {"name": "HSE06, without phonons or spin–orbit coupling", "program": "dft", "known_error": "In our tests HSE06 closed several narrow gaps, of up to 0.3 eV, and an optical one of 0.75 eV. A zero can also be false where the real crystal has a lower symmetry."}, "notes": ["The run keeps the crystal's symmetry, so it could miss a gap that needs orbitals or charges to order.", "The remaining notes are on the crystal's structure and ground state.", "r²SCAN puts Eu's filled 4f levels too high, which narrows the gap of a compound of divalent Eu or closes it, and its volume can be 5% too small. It also binds trivalent Eu too weakly, by about 0.6 eV for each Eu atom beyond its usual error, in our test against measurement.", "r²SCAN can choose the wrong magnetic order in a metal."], "structure": {"origin_choice": 2, "cell": {"a": 4.103, "c": 7.975}, "sites": [["Eu", "2c", 0.25, 0.25, 0.3461], ["Rh", "2a", 0.75, 0.25, 0], ["Ge", "2c", 0.25, 0.25, 0.8345], ["H", "2b", 0.75, 0.25, 0.5]], "relaxed_in": "r²SCAN", "starting_structure": "a guess, made by putting other elements into another crystal's structure, and relaxing or resizing it with learned potentials"}, "values": {"band_gap_eV": 0.0}, "ground_state": {"method": "r²SCAN", "program": "dft", "energy_above_hull_meV_per_atom": 0, "band_gap_eV": 0.0, "magnetic_order": "ferromagnetic"}, "notes_on_the_results": {"notes": ["Neither spin has a gap at the Fermi level in HSE06."]}, "run_times": {"this_property": ["HSE06 single point with band energies, 2 runs (8 atoms, 128 k-points, bands at 1 k-point, spin-polarised): 54 to 57 s each on 16 vCPUs (Intel Xeon).", "PBEsol+U single point, 2 runs (8 atoms, 18 k-points, spin-polarised): 11 s each on 4 vCPUs (Intel Xeon).", "PBEsol+U search for the lowest filling of the orbitals (8 atoms, 18 k-points, spin-polarised, light settings): 6 s on 4 vCPUs (Intel Xeon).", "Together these used 31 vCPU-minutes."]}}